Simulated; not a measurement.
{"title": "Selective deposition: binding and first reactions of Ru(acac)₃ [tris(acetylacetonato)ruthenium] on amorphous Ta₂O₅ with 4.7 OH per nm²", "notation": "A star marks what is bound to the surface. acac is acetylacetonato.", "series": [{"series": "Selective deposition: Ru(acac)₃ [tris(acetylacetonato)ruthenium] on each surface", "what_changes": "the surface"}, {"series": "Selective deposition: each precursor on amorphous Ta₂O₅ with 4.7 OH per nm²", "what_changes": "the precursor"}], "method": {"slab": "The slab was cut from a glass that the learned potential PET-MAD-S 1.6 quenched from the melt, and that r²SCAN+rVV10 relaxed to zero stress. Its lower part is held, and carries three split water molecules. That potential placed the water, and annealed the slab, and r²SCAN+rVV10 then chose among several forms. For this record DFT relaxed all but the 49 held atoms of the slab's 102 (Ta₂₄H₁₂O₆₆), in a periodic cell of 11.13 by 11.42 Å at 92° (1.27 nm²) that is 35 Å high.", "dft": "Plane-wave PAW DFT, with a cutoff of 540 eV (around which the plane waves fade out), the Γ point alone, Gaussian smearing of 0.01 eV and a dipole correction. Each gas is one molecule in a box, at the same cutoff. Structures were converged on r²SCAN+rVV10's own forces, to 0.03 eV/Å unless a doubt says otherwise, by our optimiser, in which a learned potential only chooses the next point. Each energy is then a single point with a search for lower electronic states, magnetic ones included. The values in HSE06-D3(BJ), optB88-vdW and rev-vdW-DF2 are such single points on r²SCAN+rVV10's structures, and not those methods' own minima or saddles. ωB97M-V was run only where r²SCAN+rVV10 gives the slab a gap of over 1.2 eV in all the states concerned.", "search_for_poses": "Poses of the whole molecule were proposed by the learned potential PET-MAD-S 1.6.0 and another learned potential, from 240 starts and by brief heating. DFT relaxed 6 of the lowest. The bound state is the lowest that stayed whole, of those and of the reactions' own starts, and a lower one may exist.", "search_for_reactions": "The sorts of reaction were chosen by rule, from the molecule's groups and the face's sites. Each was searched with the potential PET-MAD (PET-MAD-S 1.6, learned from r²SCAN without spin), with D3(BJ) added, from many docked starts at a few sites of each kind and from the lowest poses, by climbing from half-made bonds and by driving them. A second search with a learned potential proposed further paths. DFT followed the likeliest paths of the likeliest sorts, going by their tops and by how firmly their products are held. A product is its own path's, and a lower one may lie at another site. A saddle has a negative curvature in DFT, and was followed down on both sides. No barrier was searched for between the gas, the bound state and a path's own start. A lower path, or another reaction altogether, may exist.", "warnings": "The optimiser's points go through the program's interface for dynamics, which can warn of a trajectory's energy whenever the search jumps to an unrelated structure. A real change of electronic state at a given structure shows against its single point, and is then listed as a doubt.", "states": "All of these are r²SCAN+rVV10's, unless a key names another method. An atom's number is its place in the cell, and a bonded neighbour is any atom within about 1.3 times the sum of the covalent radii, which at a saddle can be a mere contact. Energies count from the surface before the step, with any arriving gas far away. An imaginary wavenumber is from DFT's curvature along a direction that the optimiser's model gave, so its size is a lower limit. Atoms' moments are Hirshfeld's. A slab's gap and edges are those of the whole thin slab at its k-points, surface states and underside included, so they aren't the material's own. Where a molecule has no bound empty level, its LUMO is a state of its box. The dipole is the whole cell's, and is positive where its positive end is on top. Lists of vibrations hold the other atoms still, and so can give a smaller imaginary one. Positions are those of the molecule and the atoms that hold it, with the vacuum along +z."}, "known_errors": ["This method's transition states missed our check against measurements: r²SCAN+rVV10 put 18 of 19, mostly of small molecules on silicon and metals, lower against the gas than experiments do, and was off by 0.38 eV on average (76% of their mean size, or 3.7 decades in a rate at 250 °C), and rev-vdW-DF2 by 0.30 eV (59%). A second check judged r²SCAN+rVV10's mean errors by pass marks that we fixed beforehand. Its measurements are mostly of small molecules, and its desorptions mostly of weakly bound ones, near 200 K. The 55 free-energy barriers to desorption from metals were 22% off, mostly too high, which passes, but is no better than guessing one value for all (rev-vdW-DF2 was 30% off, mostly too low, and misses). Without Au and Ag r²SCAN+rVV10's error is 32%, which would miss. The 31 on bare oxides and graphite were 18% off, which passes (rev-vdW-DF2 was 29% off, and misses). The 20 prefactors of desorption were 1.5 decades off, mostly too high, which only just passes, but is no better than guessing one value for all. The 16 free-energy barriers to a first reaction on metals were 26% off, mostly too low, which misses (rev-vdW-DF2 was 26% off, mostly too low, and misses). The 14 free-energy barriers to a layer's decomposition on metals were 51% off, mostly too high, which misses, and is no better than guessing one value for all (rev-vdW-DF2 was 50% off, and misses). The worst was four times too high, in a perfect layer that left its fragments no free site, and 3 more layers gave no value. The 10 chances that a precursor reacts at a collision were 4.2 decades off, too high in 8, which misses, and is no better than guessing one value for all (rev-vdW-DF2 was 4.0 decades off, too high in 8, and misses). About half of those references are our estimates from the dose that saturates a face, whereas the calculation is for its best site. The 12 chances that H₂ or CH₄ reacts at a collision with a metal were 1.6 decades off, too high in 12, which passes (rev-vdW-DF2 was 1.0 decades off, too high in 10, and passes). The 43 full layers' densities were 27% off, which misses. On metals the outcome was right for 42 of 43 molecules that react on heating, and 18 of 27 that leave whole, which misses. Another 5 of its slowest cases hadn't ended. No rate was checked for a precursor of Mo, Ru or Hf, on a native oxide, or for any precursor on a layer.", "In r²SCAN+rVV10, 39 bound states moved by 0.02 eV on average (1% of the binding), and by 0.2 eV at most. The tops of 34 fastest reactions moved by 0.11 eV (11% of the barrier): four were lower by 0.1 to 0.5 eV, and three were higher, the worst by 0.8 and 1.2 eV. Once a slower reaction's top fell by 0.5 eV, which made it the fastest. Both searches share their potentials and their rules for sites, so they can miss the same path.", "Outside the rates, energies are electronic ones, extrapolated to no smearing, with no zero-point, thermal or entropy terms and no spin–orbit coupling. They hold for this slab and coverage, and the slab's size wasn't varied for this case.", "The face is one ideal slab, without steps, defects or impurities other than any that its description names, and it carries one such molecule in each cell.", "These are calculated steps on ideal slabs, and no forecast of whether or where a film grows, even where the methods agree. A rule that we built on such steps called 22 of 50 published cases of selective deposition rightly (44%), where always saying “no selectivity” gets 25.", "The Ta₂O₅ slab isn't in its lowest form. The values here count from the slab as it was prepared, unless they say otherwise."], "doubts": ["This is one patch of 1.3 nm² of one glass, whose sites differ from each other and from other patches'.", "Some of these results are doubtful; see the notes after them."], "binding": {"value": {"quantity": "adsorption energy, which is negative where it binds. With its sign turned it's the barrier to desorption, if none lies in the way of adsorption", "eV": {"r²SCAN+rVV10": -1.92, "HSE06-D3(BJ)": -2.1, "optB88-vdW": -2.13, "rev-vdW-DF2": -1.67}, "agreement": "The slab's 4 methods with dispersion agree on the sign, and span 0.46 eV, or 24% of r²SCAN+rVV10's value."}, "relaxed_poses_above_the_lowest_in_r²SCAN+rVV10_eV": "0.00, 0.03, 0.08, 0.30, 0.58, 0.61. These are the relaxations' own energies, before any search for a lower magnetic state.", "held_by": "3 hydrogen bonds between its O and the face's H", "shortest_distances_Å": {"its O to the face's H": 1.71}, "its_most_stretched_bond": "Ru–O, by 3%", "states": {"the surface alone": {"bonded_neighbours_Å": {"H96": "O79 0.96", "H99": "O82 0.96"}, "bader_charges_e": {"H96": 0.6, "H99": 0.62}, "gap_eV": {"r²SCAN+rVV10": 3.77, "HSE06-D3(BJ)": 4.87}, "band_edges_from_the_vacuum_eV": {"r²SCAN+rVV10": {"highest_filled": -6.63, "lowest_empty": -2.87}, "HSE06-D3(BJ)": {"highest_filled": -7.41, "lowest_empty": -2.54}}, "dipole_e_Å": 0.37}, "the free molecule": {"bonded_neighbours_Å": {"Ru103": "O110 1.99, O106 1.99, O120 1.99, O134 2.00, O138 2.01, O124 2.01", "O110": "C108 1.28, Ru103 1.99", "O120": "C119 1.28, Ru103 1.99"}, "bader_charges_e": {"Ru103": 1.73, "O110": -1.14, "O120": -1.15}, "moments_muB": {"molecule": 1.0, "Ru103": 0.79}, "homo_lumo_gap_eV": {"r²SCAN+rVV10": 0.85, "HSE06-D3(BJ)": 2.41}}, "the bound molecule": {"bonded_neighbours_Å": {"H96": "O79 0.99", "H99": "O82 0.98", "Ru103": "O134 1.98, O106 1.98, O138 1.99, O124 2.03, O120 2.05, O110 2.06", "O110": "C108 1.28, Ru103 2.06", "O120": "C119 1.28, Ru103 2.05"}, "bader_charges_e": {"H96": 0.65, "H99": 0.65, "Ru103": 1.68, "O110": -1.18, "O120": -1.18, "sum over the atoms from the gas": 0.08}, "moments_muB": {"cell": 1.0, "Ru103": 0.77}, "gap_eV": {"r²SCAN+rVV10": 0.97, "HSE06-D3(BJ)": 2.47}, "dipole_e_Å": 0.91}}, "vibrations": {"method": "r²SCAN+rVV10, harmonic, with imaginary wavenumbers written as negative", "moving_atoms": "C15H24O6Ru", "zero_point_energy_less_the_reactants_eV": 0.09, "wavenumbers_per_cm": [3477, 3301, 3204, 3191, 3177, 3169, 3143, 3140, 3138, 3137, 3129, 3128, 3098, 3097, 3097, 3096, 3092, 3087, 3033, 3032, 3030, 3026, 3025, 3021, 1580, 1575, 1561, 1546, 1543, 1537, 1484, 1482, 1475, 1474, 1473, 1468, 1464, 1464, 1461, 1460, 1442, 1436, 1417, 1406, 1386, 1385, 1382, 1381, 1379, 1377, 1372, 1296, 1290, 1289, 1234, 1222, 1219, 1066, 1047, 1046, 1046, 1045, 1044, 1039, 1037, 1034, 1033, 1030, 1019, 1017, 962, 955, 953, 949, 946, 944, 857, 848, 810, 798, 768, 761, 707, 698, 692, 678, 673, 667, 663, 657, 644, 640, 610, 556, 555, 552, 479, 472, 453, 446, 440, 433, 353, 339, 331, 295, 289, 280, 272, 263, 249, 235, 229, 217, 202, 193, 181, 179, 172, 165, 156, 142, 134, 127, 109, 104, 95, 91, 79, 72, 61, 52, 49, 40, 38, 38, 21, 11]}, "positions_Å": "O79 7.94 10.66 16.16; O82 8.56 4.25 17.58; H96 8.30 10.08 16.87; H99 8.21 5.05 18.02; Ru103 8.19 7.93 19.43; C104 11.74 5.61 19.18; C105 10.79 6.75 18.95; O106 9.67 6.62 19.56; C107 11.17 7.80 18.13; C108 10.34 8.82 17.64; C109 10.98 9.84 16.75; O110 9.08 8.91 17.85; H111 11.89 5.46 20.25; H112 12.70 5.77 18.69; H113 11.28 4.69 18.80; H114 12.18 7.80 17.75; H115 11.98 10.07 17.11; H116 10.39 10.76 16.68; H117 11.12 9.44 15.74; C118 5.27 5.03 18.24; C119 5.89 6.33 18.63; O120 7.15 6.47 18.44; C121 5.05 7.34 19.13; C122 5.37 8.66 19.35; C123 4.27 9.65 19.59; O124 6.57 9.16 19.33; H125 4.42 4.81 18.88; H126 4.89 5.09 17.21; H127 5.99 4.21 18.29; H128 4.00 7.09 19.18; H129 4.04 10.15 18.64; H130 4.58 10.41 20.30; H131 3.36 9.15 19.93; C132 9.96 10.52 22.28; C133 9.14 9.40 21.72; O134 9.19 9.31 20.44; C135 8.42 8.56 22.58; C136 7.62 7.46 22.22; C137 6.94 6.65 23.28; O138 7.39 7.06 21.03; H139 11.00 10.40 21.98; H140 9.90 10.57 23.37; H141 9.60 11.47 21.86; H142 8.50 8.77 23.63; H143 7.11 7.06 24.28; H144 5.87 6.62 23.08; H145 7.31 5.63 23.24"}, "reactions": [{"sort": "exchange of its acac with the face's O–H", "equation": "O–H* + Ru(acac)₃ → O–Ru(acac)₂* + Hacac", "outcome": "All the structures that it had calculated, on any proposed path, were then linked to their near neighbours. The top that is given is the highest structure on the lowest such chain from the whole molecule to a product of this sort, perhaps at another site. That product is the one given on the surface. Any doubts or notes on a saddle or a path are the first search's. The product has a lower form, which DFT relaxed from another start, and the way to it wasn't calculated. The by-product was then taken away and the rest relaxed by DFT, with no saddle for its leaving searched for.", "doubts": ["Its top is the highest structure on the lowest way through all that DFT's search calculated, and may be no true saddle.", "Some of these results are doubtful; see the notes after them."], "values": [{"quantity": "barrier, from the bound molecule to the approximate top", "eV": {"r²SCAN+rVV10": 1.5, "HSE06-D3(BJ)": 1.52, "optB88-vdW": 1.44, "rev-vdW-DF2": 1.54}, "agreement": "The slab's 4 methods with dispersion span 0.10 eV, or 7% of r²SCAN+rVV10's value."}, {"quantity": "energy of the approximate top, from the reactants apart", "eV": {"r²SCAN+rVV10": -0.42, "HSE06-D3(BJ)": -0.58, "optB88-vdW": -0.68, "rev-vdW-DF2": -0.13}, "agreement": "The slab's 4 methods with dispersion agree on the sign, and span 0.55 eV, or 131% of r²SCAN+rVV10's value."}, {"quantity": "reaction energy with all the products on the surface, from the reactants apart", "eV": {"r²SCAN+rVV10": -1.56, "HSE06-D3(BJ)": -1.84, "optB88-vdW": -1.78, "rev-vdW-DF2": -1.3}, "agreement": "The slab's 4 methods with dispersion agree on the sign, and span 0.54 eV, or 35% of r²SCAN+rVV10's value."}, {"quantity": "reaction energy with the by-product in the gas, from the reactants apart", "eV": {"r²SCAN+rVV10": 0.27, "HSE06-D3(BJ)": -0.04, "optB88-vdW": 0.12, "rev-vdW-DF2": 0.32}, "agreement": "The slab's 4 methods with dispersion disagree on the sign, and span 0.36 eV, or 133% of r²SCAN+rVV10's value."}, {"quantity": "the same, with the product in its settled form", "eV": {"r²SCAN+rVV10": 0.13, "HSE06-D3(BJ)": -0.34, "optB88-vdW": -0.12, "rev-vdW-DF2": 0.19}, "agreement": "The slab's 4 methods with dispersion disagree on the sign, and span 0.53 eV, or 408% of r²SCAN+rVV10's value."}, {"quantity": "desorption energy of the by-product, which includes the surface's relaxation afterwards, with no barrier searched for", "eV": {"r²SCAN+rVV10": 1.83, "HSE06-D3(BJ)": 1.8, "optB88-vdW": 1.9, "rev-vdW-DF2": 1.63}, "agreement": "The slab's 4 methods with dispersion agree on the sign, and span 0.27 eV, or 15% of r²SCAN+rVV10's value."}], "notes": ["Where two minima follow each other on the path, the saddle between them wasn't located. They can differ in conformation or in bonding.", "HSE06-D3(BJ)'s values are less sure, since the program warned of saddle 1, the surface after the step, the settled product and the product without its by-product (dispersion reference change)."], "states": [{"state": "the approximate top", "lengths_Å": {"H99–O124": 1.0, "Ru103–O82": 2.44, "O82–H99": 1.62, "Ru103–O120": 2.07, "Ru103–O124": 2.53}, "bonded_neighbours_Å": {"O82": "Ta72 1.79", "H99": "O124 1.00", "Ru103": "O106 1.95, O134 1.99, O138 2.00, O110 2.01, O120 2.07", "O120": "C119 1.26, Ru103 2.07", "O124": "H99 1.00, C122 1.32"}, "bader_charges_e": {"O82": -1.12, "H99": 0.64, "Ru103": 1.71, "O120": -1.17, "O124": -1.2}, "moments_muB": {"cell": 1.0, "Ru103": 0.83}, "gap_eV": {"r²SCAN+rVV10": 1.19, "HSE06-D3(BJ)": 2.77}, "dipole_e_Å": 0.83}, {"state": "the settled product", "bonded_neighbours_Å": {"O94": "H95 0.96, Ta77 1.94", "H95": "O94 0.96", "Ru103": "O82 1.92, O134 1.99, O106 1.99, O138 1.99, O110 2.00"}, "bader_charges_e": {"O94": -1.2, "H95": 0.59, "Ru103": 1.64}, "moments_muB": {"cell": 1.0, "Ru103": 0.77}, "gap_eV": {"r²SCAN+rVV10": 0.9, "HSE06-D3(BJ)": 2.52}, "dipole_e_Å": 0.64}, {"state": "the products together on the surface", "bonded_neighbours_Å": {"O82": "Ta72 1.80, Ru103 1.99", "H99": "O124 1.00", "Ru103": "O134 1.97, O106 1.98, O82 1.99, O138 1.99, O110 2.01, O120 2.08", "O120": "C119 1.27, Ru103 2.08", "O124": "H99 1.00, C122 1.31"}, "bader_charges_e": {"O82": -1.09, "H99": 0.65, "Ru103": 1.73, "O120": -1.19, "O124": -1.18}, "moments_muB": {"cell": 1.0, "Ru103": 0.79}, "gap_eV": {"r²SCAN+rVV10": 0.97, "HSE06-D3(BJ)": 2.5}, "dipole_e_Å": 0.79}, {"state": "the product without its by-product", "bonded_neighbours_Å": {"O82": "Ta72 1.81, Ru103 1.97", "Ru103": "O134 1.94, O82 1.97, O138 1.97, O106 1.98, O110 2.00"}, "bader_charges_e": {"O82": -1.09, "Ru103": 1.65}, "moments_muB": {"cell": 1.0, "Ru103": 0.79}, "gap_eV": {"r²SCAN+rVV10": 1.03, "HSE06-D3(BJ)": 2.51}, "dipole_e_Å": 0.87}], "vibrations_at_its_top": {"method": "r²SCAN+rVV10, harmonic, with imaginary wavenumbers written as negative", "moving_atoms": "C15H22O7Ru", "zero_point_energy_less_the_reactants_eV": 0.05, "wavenumbers_per_cm": [3199, 3182, 3171, 3150, 3150, 3149, 3141, 3139, 3136, 3133, 3113, 3101, 3100, 3097, 3093, 3076, 3040, 3033, 3027, 3025, 3023, 3008, 1653, 1579, 1571, 1555, 1545, 1520, 1486, 1480, 1477, 1472, 1469, 1462, 1461, 1456, 1455, 1453, 1446, 1441, 1435, 1420, 1414, 1384, 1378, 1377, 1374, 1371, 1368, 1300, 1291, 1279, 1250, 1221, 1209, 1196, 1043, 1043, 1042, 1042, 1040, 1036, 1034, 1032, 1030, 1022, 1020, 1011, 965, 955, 949, 944, 941, 939, 823, 807, 796, 791, 703, 699, 675, 669, 662, 654, 647, 643, 557, 557, 537, 533, 513, 473, 469, 444, 430, 418, 394, 352, 336, 330, 313, 296, 281, 274, 260, 253, 248, 237, 212, 209, 200, 191, 183, 181, 174, 140, 135, 129, 116, 111, 105, 99, 81, 80, 79, 74, 65, 61, 50, 46, 42, 32, 27, 18, -91]}, "positions_Å": {"the approximate top": "Ta72 8.06 3.80 15.92; O82 8.88 4.21 17.46; O94 5.91 11.56 17.99; H95 5.50 10.77 18.34; H99 10.45 4.30 17.09; Ru103 9.56 6.12 18.83; C104 8.61 9.57 21.02; C105 9.18 8.74 19.91; O106 9.16 7.48 20.17; C107 9.70 9.35 18.77; C108 10.31 8.70 17.68; C109 11.15 9.50 16.73; O110 10.26 7.45 17.49; H111 8.67 10.64 20.80; H112 9.15 9.36 21.95; H113 7.57 9.29 21.18; H114 9.76 10.44 18.79; H115 11.26 9.00 15.77; H116 12.15 9.58 17.15; H117 10.75 10.51 16.58; C118 13.50 6.11 20.79; C119 12.53 5.58 19.78; O120 11.45 6.22 19.69; C121 12.88 4.42 19.03; C122 12.17 3.99 17.95; C123 12.37 2.70 17.24; O124 11.23 4.79 17.47; H125 14.28 5.38 21.04; H126 13.98 7.00 20.38; H127 12.97 6.41 21.69; H128 13.75 3.86 19.34; H129 11.46 2.09 17.35; H130 13.21 2.15 17.64; H131 12.50 2.89 16.18; C132 5.37 6.39 18.37; C133 6.70 5.91 18.84; O134 7.70 6.46 18.24; C135 6.76 4.94 19.84; C136 7.90 4.37 20.42; C137 7.75 3.22 21.37; O138 9.10 4.72 20.19; H139 5.26 7.47 18.54; H140 4.54 5.88 18.86; H141 5.28 6.25 17.29; H142 5.81 4.55 20.18; H143 6.78 3.23 21.86; H144 7.82 2.29 20.80; H145 8.55 3.23 22.11", "the product without its by-product": "Ta72 8.09 3.79 15.90; O82 8.87 4.15 17.49; O94 6.34 0.12 17.98; H95 5.90 -0.67 18.30; Ru103 9.00 5.26 19.12; C104 9.09 8.18 22.19; C105 9.32 7.59 20.84; O106 9.15 6.32 20.78; C107 9.76 8.38 19.78; C108 10.14 7.91 18.51; C109 10.86 8.80 17.56; O110 9.95 6.71 18.12; H111 8.06 7.99 22.50; H112 9.27 9.25 22.21; H113 9.74 7.69 22.92; H114 9.94 9.43 19.99; H115 10.32 8.84 16.61; H116 11.85 8.39 17.34; H117 10.98 9.81 17.96; C132 4.96 6.03 18.34; C133 6.18 5.36 18.89; O134 7.27 6.01 18.66; C135 6.06 4.14 19.54; C136 7.08 3.38 20.12; C137 6.76 2.06 20.75; O138 8.31 3.70 20.13; H139 5.12 7.09 18.20; H140 4.10 5.87 18.99; H141 4.73 5.59 17.36; H142 5.06 3.73 19.60; H143 6.84 1.29 19.97; H144 7.47 1.84 21.54; H145 5.74 2.03 21.13"}, "notes_on_the_results": {"doubts": ["A stretch of that way, between two like minima, has no located saddle, and a higher one may lie there.", "In saddle 1 the molecule comes within 2.4 Å of its periodic image, so the values are those of a crowded layer."]}}, {"sort": "scission of its Ru–acac bond", "equation": "Ru(acac)₃ → Ru(acac)₂* + acac*", "reacting_bonds": {"where_the_path's_search_began": "with the molecule's Ru brought to an OH bonded to one Ta, and its O to a Ta atom bonded to six O, across the bond between those", "bonds_to_form": ["Ru103–O94", "O106–Ta77"], "bonds_to_break": ["Ru103–O106", "Ru103–O110"], "bonds_free_to_break_or_stay": ["O94–Ta77"]}, "outcome": "Two saddles were found on the path. The product has a lower form, which a learned potential found and DFT relaxed, and the way to it wasn't calculated. The reaction energy is that form's.", "doubts": ["Some of these results are doubtful; see the notes after them."], "values": [{"quantity": "barrier, from the bound molecule to the highest saddle", "eV": {"r²SCAN+rVV10": 2.51, "HSE06-D3(BJ)": 2.24, "optB88-vdW": 2.36, "rev-vdW-DF2": 2.42}, "agreement": "The slab's 4 methods with dispersion span 0.27 eV, or 11% of r²SCAN+rVV10's value."}, {"quantity": "energy of the highest saddle, from the reactants apart", "eV": {"r²SCAN+rVV10": 0.59, "HSE06-D3(BJ)": 0.14, "optB88-vdW": 0.23, "rev-vdW-DF2": 0.75}, "agreement": "The slab's 4 methods with dispersion agree on the sign, and span 0.61 eV, or 103% of r²SCAN+rVV10's value."}, {"quantity": "reaction energy with all the products on the surface, from the reactants apart", "eV": {"r²SCAN+rVV10": 0.08, "HSE06-D3(BJ)": -0.29, "optB88-vdW": -0.21, "rev-vdW-DF2": 0.29}, "agreement": "The slab's 4 methods with dispersion disagree on the sign, and span 0.58 eV, about a value near zero."}], "notes": ["Where two minima follow each other on the path, the saddle between them wasn't located. They can differ in conformation or in bonding.", "HSE06-D3(BJ)'s values are less sure, since the program warned of saddle 1, saddle 2, the path's end and the settled product (dispersion reference change)."], "states": [{"state": "saddle 2", "is": "a saddle", "energy_eV": 0.59, "lengths_Å": {"Ru103–O94": 2.0, "O106–Ta77": 2.02, "Ru103–O106": 4.21, "Ru103–O110": 3.9, "O94–Ta77": 2.22}, "angles_deg": {"O106–Ru103–O94": 16, "O110–Ru103–O94": 65, "Ta77–O94–Ru103": 150, "Ru103–O106–Ta77": 72, "O94–Ta77–O106": 67}, "imaginary_wavenumber_per_cm": 66, "bonded_neighbours_Å": {"Ta77": "O69 1.90, O68 1.94, O106 2.02, O67 2.02, O84 2.11, O79 2.16, O94 2.22", "O94": "H95 0.97, Ru103 2.00, Ta77 2.22", "Ru103": "O138 1.95, O124 1.97, O134 1.98, O94 2.00, O120 2.01", "O106": "C105 1.33, Ta77 2.02", "O110": "C108 1.22"}, "bader_charges_e": {"Ta77": 3.08, "O94": -1.16, "Ru103": 1.63, "O106": -1.25, "O110": -1.2, "sum over the atoms from the gas": 0.02}, "moments_muB": {"cell": 1.0, "Ru103": 0.77}, "gap_eV": {"r²SCAN+rVV10": 1.16, "HSE06-D3(BJ)": 2.25}, "dipole_e_Å": 0.62}, {"state": "the settled product", "bonded_neighbours_Å": {"Ta77": "O69 1.91, O68 1.94, O67 2.01, O106 2.09, O84 2.11, O79 2.15, O94 2.18", "O94": "H95 0.97, Ru103 2.00, Ta77 2.18", "Ru103": "O138 1.95, O134 1.96, O124 1.97, O94 2.00, O120 2.02", "O106": "C105 1.31, Ta77 2.09", "O110": "C108 1.23"}, "bader_charges_e": {"Ta77": 3.08, "O94": -1.17, "Ru103": 1.61, "O106": -1.26, "O110": -1.2}, "moments_muB": {"cell": 1.0, "Ru103": 0.78}, "gap_eV": {"r²SCAN+rVV10": 1.16, "HSE06-D3(BJ)": 2.32}, "dipole_e_Å": 0.49}], "notes_on_the_results": {"doubts": ["By intermediate 1, H99–O106 formed, and O82–H99 parted too. The energies include that.", "Another proposed path, which might be lower, came to nothing in DFT. It reacted in another way first.", "In saddle 2 the molecule comes within 2.5 Å of its periodic image, so the values are those of a crowded layer.", "At saddle 2 none of the step's own bonds is clearly forming or breaking: each is either well beyond a bond's length or little changed by the unstable mode, in which O110 moves most. So it's either a very loose saddle or that of another motion on the way, such as a group's turning. Values that rest on it are this path's, and a better path may lie lower."]}}], "rates": {"about": "Rates are by transition-state theory, from each named method's energies on r²SCAN+rVV10's structures, with a value for each temperature. The spread is the range of the methods' logarithms. rev-vdW-DF2 and optB88-vdW are close kin, so their agreement shows little. Gases are ideal, with their translation, rigid rotation, symmetry number and spin. Calculated vibrations are r²SCAN+rVV10's harmonic ones, of the whole molecule and of the surface's light atoms that it engages. A small imaginary one counts as real, and any under 50 cm⁻¹ is raised to that. Estimated vibrations come from a rule of ours, which turns a gas's rigid motions into soft vibrations and is fitted to calculated ones, so their prefactors are only typical ones. On 919 calculated states, most of them outside that fit, it misses the free energy's thermal part by 12% on average (about 13-fold in a rate at 280 °C), and by far more with bulky ligands, so it's shifted to match a like calculated state where there is one. Every site is taken to cover 0.2 nm², to match the calculated one, to ignore its neighbours and to trap each molecule that strikes it while it's empty. Desorption follows from that by detailed balance. “At once” marks a constant over kT/h, about 10¹³ s⁻¹, where this theory fails and no spread is given. A reaction's rate is how fast an unreacted site is converted for good, if that were its only reaction. A product can fall back until its by-product leaves, or until a further step uses it up, which is assumed to take a second. Only the time that a site spends unreacted is counted, so a rate can exceed that step's. The rate includes the wait for a molecule, so it can't exceed the collisions, and methods that all reach that limit may still differ on the barrier. Tunnelling, other conformers and a weakly bound molecule's free gliding are left out, so the spread isn't the whole error. These are single steps on an ideal face, and not rates of growth.", "celsius": [150, 250, 350, 450], "gas_pressure_Pa": 10, "log10_collisions_with_a_site_per_second": [4.1, 4.1, 4.0, 4.0], "the_whole_molecule": {"vibrations": "calculated", "entropy_of_adsorption_J_per_mol_K_at_250_C_and_1_bar": -265, "desorption": {"log10_prefactor_per_second_at_250_C": 21.7, "arrhenius_activation_energy_eV_at_250_C": {"r²SCAN+rVV10": 1.83, "rev-vdW-DF2": 1.58, "optB88-vdW": 2.03, "HSE06-D3(BJ)": 2.01}, "log10_rate_constant_per_second": {"r²SCAN+rVV10": [-0.1, 4.1, 6.9, 8.9], "rev-vdW-DF2": [2.9, 6.5, 8.9, 10.6], "optB88-vdW": [-2.5, 2.1, 5.2, 7.5], "HSE06-D3(BJ)": [-2.2, 2.4, 5.4, 7.7], "spread": [5.4, 4.4, 3.7, 3.1]}}, "log10_share_of_sites_taken_if_it_did_not_react": {"r²SCAN+rVV10": [0.0, -0.3, -2.9, -4.9], "rev-vdW-DF2": [0.0, -2.4, -4.9, -6.7], "optB88-vdW": [0.0, 0.0, -1.2, -3.5], "HSE06-D3(BJ)": [0.0, 0.0, -1.4, -3.7], "spread": [0.0, 2.4, 3.7, 3.2]}}, "reactions": [{"equation": "O–H* + Ru(acac)₃ → O–Ru(acac)₂* + Hacac", "note": "An approximate top stands in for its transition state, so its rate is rough.", "vibrations": "calculated", "over_its_transition_state_from_the_bound_molecule": {"log10_prefactor_per_second_at_250_C": 13.6, "arrhenius_activation_energy_eV_at_250_C": {"r²SCAN+rVV10": 1.51, "rev-vdW-DF2": 1.55, "optB88-vdW": 1.45, "HSE06-D3(BJ)": 1.53}, "log10_rate_constant_per_second": {"r²SCAN+rVV10": [-4.3, -0.9, 1.4, 3.1], "rev-vdW-DF2": [-4.8, -1.3, 1.1, 2.8], "optB88-vdW": [-3.7, -0.4, 1.9, 3.5], "HSE06-D3(BJ)": [-4.6, -1.1, 1.2, 3.0], "spread": [1.1, 0.9, 0.8, 0.7]}}, "log10_reverse_rate_constant_per_second": {"r²SCAN+rVV10": [-0.3, 2.2, 3.9, 5.2], "rev-vdW-DF2": [-0.8, 1.9, 3.6, 4.9], "optB88-vdW": [0.1, 2.5, 4.2, 5.4], "HSE06-D3(BJ)": [-1.9, 1.0, 2.9, 4.3], "spread": [2.0, 1.5, 1.3, 1.1]}, "desorption_of_its_by_product": {"log10_prefactor_per_second_at_250_C": 18.4, "arrhenius_activation_energy_eV_at_250_C": {"r²SCAN+rVV10": 1.7, "rev-vdW-DF2": 1.49, "optB88-vdW": 1.77, "HSE06-D3(BJ)": 1.67}, "log10_rate_constant_per_second": {"r²SCAN+rVV10": [-1.9, 2.0, 4.6, 6.5], "rev-vdW-DF2": [0.6, 4.0, 6.3, 7.9], "optB88-vdW": [-2.7, 1.4, 4.1, 6.0], "HSE06-D3(BJ)": [-1.5, 2.3, 4.9, 6.7], "spread": [3.3, 2.6, 2.2, 1.9]}}, "log10_chance_that_a_colliding_molecule_reacts_before_it_leaves": {"r²SCAN+rVV10": [-4.4, -5.4, -5.5, -5.8], "rev-vdW-DF2": [-7.7, -7.8, -7.8, -7.8], "optB88-vdW": [-1.5, -3.7, -3.8, -4.1], "HSE06-D3(BJ)": [-2.4, -3.5, -4.2, -4.7], "spread": [6.2, 4.3, 4.0, 3.7]}, "log10_rate_per_site_per_second_if_it_were_the_only_reaction": {"r²SCAN+rVV10": [-4.5, -1.6, -1.5, -1.8], "rev-vdW-DF2": [-4.9, -3.7, -3.8, -3.8], "optB88-vdW": [-4.0, -1.6, 0.2, -0.1], "HSE06-D3(BJ)": [-4.6, -1.2, -0.2, -0.7], "spread": [0.9, 2.5, 4.0, 3.7]}}, {"equation": "Ru(acac)₃ → Ru(acac)₂* + acac*", "note": "By r²SCAN+rVV10 at 150 °C its product mostly falls back, so its rate rests on the assumed further step, and would be higher if that is quicker.", "vibrations": "calculated and estimated", "over_its_transition_state_from_the_bound_molecule": {"log10_prefactor_per_second_at_250_C": 13.6, "log10_rate_constant_per_second": {"r²SCAN+rVV10": [-16.0, -10.4, -6.5, -3.7], "rev-vdW-DF2": [-15.0, -9.5, -5.8, -3.1], "optB88-vdW": [-14.2, -8.9, -5.3, -2.7], "HSE06-D3(BJ)": [-12.8, -7.8, -4.3, -1.9], "spread": [3.2, 2.6, 2.2, 1.8]}}, "log10_rate_per_site_per_second_if_it_were_the_only_reaction": {"r²SCAN+rVV10": [-22.6, -18.5, -18.0, -17.9], "rev-vdW-DF2": [-22.1, -20.2, -19.7, -19.4], "optB88-vdW": [-21.5, -17.3, -15.7, -15.9], "HSE06-D3(BJ)": [-20.3, -16.3, -15.0, -15.3], "spread": [2.3, 3.9, 4.7, 4.1]}}]}, "notes_on_the_results": {"doubts": ["The bound molecule comes within 2.8 Å of its periodic image, so its energy includes that contact.", "D3's coefficients for Ru switch near these structures, by a step of about 0.10 eV for each such atom, so HSE06-D3(BJ)'s values are less sure."]}, "run_times": ["placing of the adsorbate's starts, by geometry alone: 9 s on 4 vCPUs (Intel Xeon).", "relaxations with a learned potential, and not DFT, 2 runs (145 atoms): 2 to 59 s each on one shared H100.", "anneals by molecular dynamics, and relaxations with a learned potential, and not DFT, 3 runs (130 to 145 atoms): 40 to 59 s each on one shared H100.", "search for poses with the learned potential PET-MAD-S 1.6.0 and D3 (145 atoms): 2,598 s on 16 vCPUs (AMD EPYC).", "r²SCAN+rVV10 relaxation, with the learned potential PET-MAD choosing the steps, 19 runs (102 to 145 atoms): 52 to 1,890 s each on 16 vCPUs (AMD EPYC, Intel Xeon).", "r²SCAN+rVV10 single point, with a search for lower electronic states, 25 runs (102 to 145 atoms): 98 to 967 s each on 16 vCPUs (AMD EPYC, Intel Xeon).", "r²SCAN+rVV10 relaxation of a molecule in the DFT code, with the learned potential PET-MAD choosing the steps (43 atoms): 376 s on 16 vCPUs (AMD EPYC).", "r²SCAN+rVV10 single point of a molecule in the DFT code, with a search for lower electronic states (43 atoms): 114 s on 16 vCPUs (AMD EPYC).", "search for the step's paths with the learned potential PET-MAD and D3(BJ), 2 runs (145 atoms): 5,018 to 8,656 s each on 32 vCPUs (AMD EPYC).", "first guesses at the step's saddles with the learned potential PET-MAD and D3(BJ), 2 runs (145 atoms): 515 to 585 s each on 16 vCPUs (AMD EPYC).", "searches for saddles and their ends with a learned potential, and not DFT, 6 runs (145 atoms): 14 to 702 s each on one shared H100.", "turning groups about their bonds, with no energies, 2 runs: 3 to 5 s each on 4 vCPUs (AMD EPYC).", "checks of the proposed structures with the learned potential PET-MAD and D3(BJ), 2 runs (145 atoms): 506 to 727 s each on 8 vCPUs (AMD EPYC).", "r²SCAN+rVV10 search for saddles and their ends in the DFT code, with the learned potential PET-MAD choosing the steps, 2 runs (145 atoms): 7,362 to 16,650 s each on 32 vCPUs (AMD EPYC, Intel Xeon).", "r²SCAN+rVV10 search for saddles and their ends in the DFT code, with the learned potential PET-MAD choosing the steps, 2 runs (145 atoms): 4,301 to 15,494 s each on 16 vCPUs (AMD EPYC, Intel Xeon).", "r²SCAN+rVV10 relaxation of a molecule in the DFT code, with the learned potential PET-MAD choosing the steps (15 atoms): 108 s on 8 vCPUs (Intel Xeon).", "r²SCAN+rVV10 single point of a molecule in the DFT code, with a search for lower electronic states (15 atoms): 100 s on 8 vCPUs (Intel Xeon).", "rev-vdW-DF2 single point of a molecule in the DFT code, with a search for lower electronic states (43 atoms): 78 s on 16 vCPUs (AMD EPYC).", "optB88-vdW single point of a molecule in the DFT code, with a search for lower electronic states (43 atoms): 86 s on 16 vCPUs (AMD EPYC).", "HSE06-D3(BJ) single point of a molecule in the DFT code, with a search for lower electronic states (43 atoms): 18 s on one H200.", "rev-vdW-DF2 single point of a molecule in the DFT code, with a search for lower electronic states (15 atoms): 19 s on 8 vCPUs (AMD EPYC).", "optB88-vdW single point of a molecule in the DFT code, with a search for lower electronic states (15 atoms): 21 s on 8 vCPUs (AMD EPYC).", "HSE06-D3(BJ) single point of a molecule in the DFT code, with a search for lower electronic states (15 atoms): 27 s on 8 vCPUs (AMD EPYC).", "rev-vdW-DF2 single point, with a search for lower electronic states, 7 runs (102 to 145 atoms): 52 to 386 s each on 16 vCPUs (AMD EPYC, Intel Xeon).", "optB88-vdW single point, with a search for lower electronic states, 7 runs (102 to 145 atoms): 84 to 427 s each on 16 vCPUs (AMD EPYC, Intel Xeon).", "HSE06-D3(BJ) single point, with a search for lower electronic states (102 atoms): 20 s on one H200.", "rev-vdW-DF2 single points on 5 structures in the DFT code, with a search for lower electronic states (145 atoms): 659 s on 16 vCPUs (AMD EPYC).", "optB88-vdW single points on 5 structures in the DFT code, with a search for lower electronic states (145 atoms): 2,479 s on 16 vCPUs (Intel Xeon).", "HSE06-D3(BJ) single points on 5 structures in the DFT code, with a search for lower electronic states (145 atoms): 6,801 s on 16 vCPUs (Intel Xeon).", "HSE06-D3(BJ) single point, with a search for lower electronic states, 6 runs (130 to 145 atoms): 916 to 4,282 s each on 16 vCPUs (AMD EPYC, Intel Xeon).", "rev-vdW-DF2 single points on 4 structures in the DFT code, with a search for lower electronic states (145 atoms): 813 s on 16 vCPUs (AMD EPYC).", "optB88-vdW single points on 4 structures in the DFT code, with a search for lower electronic states (145 atoms): 539 s on 16 vCPUs (AMD EPYC).", "HSE06-D3(BJ) single points on 4 structures in the DFT code, with a search for lower electronic states (145 atoms): 3,880 s on 16 vCPUs (AMD EPYC).", "r²SCAN+rVV10 force constants by finite differences in the DFT code, 44 runs (43 to 145 atoms): 172 to 6,609 s each on 16 vCPUs (AMD EPYC, Intel Xeon).", "r²SCAN+rVV10 force constants by finite differences in the DFT code (15 atoms): 1,263 s on 8 vCPUs (Intel Xeon)."]}